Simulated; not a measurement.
{"formula": "CsSbH2Cl8", "space_group": "P-1", "property": "band gap", "method": {"name": "HSE06, without phonons or spin–orbit coupling, but for the values that name the coupling", "program": "dft", "known_error": "In our tests on 31 oxides and halides of Zn, Cd, Ga, In, Ge, Sn or Sb, HSE06's gap was nearly always narrower than the measured one, by 0.55 eV on average."}, "notes": ["HSE06's band edges were sought on its k-mesh, at points where the ground state's bands lie at or near their edges, and where its own levels pointed to a narrower gap. So a place that symmetry doesn't fix is usually taken from those bands, and is only rough.", "The change that spin–orbit coupling makes to the gap is from HSE06 made self-consistent with it.", "Coordinates of k are in the reciprocal axes of the conventional cell."], "values": {"band_gap_eV": 3.4, "gap_type": "indirect", "valence_top_at": "zone-boundary point k = (0.5, 0, 0.5)", "conduction_bottom_at": "Γ", "least_direct_gap_eV": 3.56, "least_direct_gap_at": "near k = (0.1, 0.1, 0.02)", "band_gap_with_spin_orbit_eV": 3.4, "least_direct_gap_with_spin_orbit_eV": 3.55}, "structure": {"cell": {"a": 6.291, "b": 6.366, "c": 8.009, "alpha": 75.46, "beta": 82.4, "gamma": 81.78}, "sites": [["Cs", "1a", 0, 0, 0], ["Sb", "1g", 0, 0.5, 0.5], ["H", "2i", 0.3918, 0.1917, 0.2722], ["Cl", "2i", 0.1089, 0.5453, 0.7629], ["Cl", "2i", 0.2154, 0.1492, 0.5417], ["Cl", "2i", 0.3016, 0.6706, 0.3413], ["Cl", "2i", 0.4527, 0.2182, 0.1073]], "relaxed_in": "r²SCAN+rVV10", "starting_structure": "a calculated one from the Alexandria database"}, "ground_state": {"method": "r²SCAN+rVV10", "program": "dft", "energy_above_hull_meV_per_atom": 10, "band_gap_eV": 2.47, "band_gap_with_spin_orbit_eV": 2.47, "magnetic_order": "none"}, "run_times": {"this_property": ["HSE06 single point with band energies, 2 runs (12 atoms): 15 s (18 k-points, bands at 3 k-points) and 17 s (45 k-points, bands at 10 k-points) on 16 vCPUs.", "HSE06+SOC single point with band energies (12 atoms, 18 k-points, bands at 3 k-points): 75 s on 16 vCPUs (Intel Xeon).", "Together these used 29 vCPU-minutes."]}}